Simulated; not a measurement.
{"formula": "YRhSb", "space_group": "Pnma", "property": "relaxed structure and formation energy", "method": {"name": "r²SCAN", "program": "dft", "known_error": "On compounds other than oxides and halides in our tests, it missed measured formation enthalpies by 0.06 eV per atom and volumes by 1.6% on average. Its competing phases and elements may have used any of our builds. Put on one zero, their energies agreed within 0.13 meV per atom in nine of ten, but about one magnetic run in fifty ended in another state."}, "notes": ["A learned potential took the relaxation's first steps, and DFT finished it. No distortion of lower symmetry was looked for, except any that an order of spins or orbitals brings, so the crystal may be unstable against one.", "The values with spin–orbit coupling rest on a further run, with no atom moved. All the others leave it out.", "The hull is built from a list of measured and predicted phases of these elements, in the same method. Most of those were relaxed by a learned potential and then loosely by DFT, which in a few left the potential's cell as it was.", "In our tests the cohesive energies of 22 transition metals missed by 0.4 eV per atom on average, and a compound carries its elements' errors in proportion.", "The states at the Fermi level are averaged over about 0.1 eV.", "The formation energy is relative to hcp Y (ferromagnetic in r²SCAN, unlike the real metal; the moments lower that metal by about 40 meV per Y atom), fcc Rh and rhombohedral Sb.", "Our list of phases has no other structure of this formula, so none was compared."], "structure": {"cell": {"a": 7.175, "b": 4.531, "c": 7.824}, "sites": [["Y", "4c", 0.009, 0.25, 0.2021], ["Rh", "4c", 0.3061, 0.25, 0.9174], ["Sb", "4c", 0.1947, 0.25, 0.5917]], "relaxed_in": "r²SCAN", "before_relaxation": {"source": "a calculated one from the Open Quantum Materials Database", "space_group": "Pnma", "cell": {"a": 7.175, "b": 4.558, "c": 7.85}, "sites": [["Y", "4c", 0.0084, 0.25, 0.2008], ["Rh", "4c", 0.3037, 0.25, 0.9176], ["Sb", "4c", 0.1932, 0.25, 0.5912]]}}, "values": {"formation_energy_eV_per_atom": -1.116, "energy_above_hull_meV_per_atom": 0, "cohesive_energy_eV_per_atom": 5.15, "band_gap_eV": 0.0, "states_at_fermi_level_per_eV_per_atom": 0.45, "unenhanced_sommerfeld_coefficient_mJ_per_K2_per_mol_of_atoms": 1.07, "density_g_per_cm3": 8.19, "volume_Å3_per_atom": 21.2, "magnetic_order": "none", "formation_energy_with_spin_orbit_eV_per_atom": -1.113, "band_gap_with_spin_orbit_eV": 0.0, "states_at_fermi_level_with_spin_orbit_per_eV_per_atom": 0.45, "dimensions_of_bonding": 3, "is_polar": false, "nearest_neighbours_Å": {"Rh–Sb": 2.64, "Y–Rh": 3.08}, "neighbours": {"Y": "6 Rh at 3.08 to 3.33 Å, 6 Sb at 3.14 to 3.33 Å and 2 Y at 3.67 Å", "Rh": "4 Sb (2 at 2.64, 1 at 2.67 and 1 at 2.79 Å) and 6 Y at 3.08 to 3.33 Å", "Sb": "4 Rh (2 at 2.64, 1 at 2.67 and 1 at 2.79 Å) and 6 Y at 3.14 to 3.33 Å"}, "shortest_distances_of_other_pairs_Å": {"Rh–Rh": 3.81, "Sb–Sb": 3.87}, "lowest_mixture_of_other_formulas": [{"formula": "Y4Rh7Sb6", "space_group": "Im-3m", "share_of_atoms": 0.515, "formation_energy_eV_per_atom": -0.958, "structure_is_from": "OQMD"}, {"formula": "YSb", "space_group": "Fm-3m", "share_of_atoms": 0.303, "formation_energy_eV_per_atom": -1.399, "structure_is_from": "the Materials Project"}, {"formula": "YRh2", "space_group": "Fd-3m", "share_of_atoms": 0.182, "formation_energy_eV_per_atom": -0.774, "structure_is_from": "the Materials Project"}], "energy_above_that_mixture_meV_per_atom": -58}, "notes_on_the_results": {"notes": ["The relaxed crystal is itself among the listed phases, one built by analogy with a form of TbRhSb.", "No lower state came from starting with parallel or opposed spins."]}, "run_times": {"relaxation_and_ground_state": ["The learned potential PET-MAD, first guess at the structure, which DFT may not use (12 atoms): 11 s on 4 vCPUs (AMD EPYC).", "r²SCAN single point, 8 runs (12 atoms): from 13 s (160 k-points, light settings) to 35 s (144 k-points, spin-polarised, light settings) on 4 vCPUs (AMD EPYC), summing to 3.2 min.", "r²SCAN single point, 4 runs: from 9 s (12 atoms, 360 k-points) to 30 s (24 atoms, 80 k-points, spin-polarised, light settings) on 16 vCPUs, summing to 76 s.", "r²SCAN relaxation (12 atoms, 160 k-points, 6 steps): 16 s on 16 vCPUs (AMD EPYC).", "r²SCAN single point with band energies (12 atoms, 200 k-points, bands at 176 k-points): 16 s on 16 vCPUs (Intel Xeon).", "r²SCAN single point with density of states (12 atoms, 108 k-points, 864-point k-mesh for the density of states): 11 s on 16 vCPUs (AMD EPYC).", "r²SCAN+SOC single point with density of states (12 atoms, 108 k-points, 864-point k-mesh for the density of states): 34 s on 16 vCPUs (AMD EPYC).", "Together these used 54 vCPU-minutes."]}}